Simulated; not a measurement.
{"formula": "Na2OsO5(O2)", "space_group": "P2_1", "property": "magnetic ordering temperature, exchange couplings and magnons", "method": {"name": "r²SCAN linear response, with a classical Monte Carlo", "program": "The DFT code and UppASD 6.0.2", "known_error": "Our tests had too few crystals with such spins to give its error."}, "notes": ["These values belong to the calculated collinear order, which may well not be the real one, and another order would have others.", "The spins are turned slightly, with all the electrons free to relax, and the energy is mapped on E = −Σ J e·e over pairs of unit vectors, so a positive J favours parallel spins.", "The response is on a k-mesh of 60 points, with 212 empty bands and a smearing of 0.05 eV.", "The Curie–Weiss temperature is much rougher than an ordering temperature, and can have the wrong sign where couplings compete.", "With the same couplings, quantum spins S would have mean-field and Curie–Weiss temperatures (S + 1)/S times as large as these classical ones.", "An element's sites are numbered as they come in the structure.", "The values leave out spin–orbit coupling.", "The remaining notes are on the crystal's structure and ground state.", "Where the moments lie on non-metals, the gap in r²SCAN can be far narrower than a hybrid functional's.", "r²SCAN can choose the wrong magnetic order, or give one to a crystal that really has none."], "caution": "Some of these results are doubtful; see the notes after them.", "structure": {"cell": {"a": 6.102, "b": 8.458, "c": 6.391, "beta": 88.32}, "sites": [["Na", "2a", 0.055, 0, 0.328], ["Na", "2a", 0.2443, 0.3673, 0.188], ["Os", "2a", 0.2507, 0.1485, 0.7558], ["O", "2a", 0.0602, 0.9981, 0.6913], ["O", "2a", 0.198, 0.1036, 0.0269], ["O", "2a", 0.2093, 0.3512, 0.8259], ["O", "2a", 0.2398, 0.212, 0.4873], ["O", "2a", 0.283, 0.6842, 0.6672], ["O", "2a", 0.358, 0.7241, 0.8314], ["O", "2a", 0.4788, 0.586, 0.2538]], "relaxed_in": "r²SCAN", "starting_structure": "a calculated one from the Alexandria database"}, "values": {"curie_temperature_K": null}, "ground_state": {"method": "r²SCAN", "program": "dft", "energy_above_hull_meV_per_atom": 33, "magnetic_order": "ferromagnetic", "kind_of_order_is_decided_in_this_method": false}, "notes_on_the_results": {"notes": ["None of the figures below is given as a value, since its spins lie on molecules or small clusters, whose atoms turn together, and the model takes each atom for a spin of its own.", "In this calculation it is an insulator. Its spins are O5 1.00 and O6 1.00 μB, with what they induce around them.", "The chief couplings in meV, each with the first atom's number of such neighbours: O5–O6 +994.7 (1 at 1.21 Å), +0.02 (1 at 5.53 Å), −0.01 (1 at 6.43 Å), −0.01 (1 at 6.76 Å); O5–O5 −0.02 (2 at 6.61 Å).", "All of one atom's couplings add up to: O5 +995, O6 +995 meV. The model fades them out between 7 and 14 Å, and each sum is of the faded ones, though the chief couplings are given whole.", "This order isn't quite stable in the model, but cooling it in UppASD finds nothing that is lower by a thousandth of its energy.", "In a classical Monte Carlo (UppASD) it is disordered even at a twenty-fifth of the 3850 K of mean field, so no ordering temperature or magnons are given. Its couplings of over a twentieth of the strongest join the spins only into small groups. The Curie–Weiss temperature is +3850 K for these classical spins.", "The remaining notes are on the crystal's structure and ground state.", "Learned potentials relaxed some other structures of this formula and put them higher, and DFT didn't calculate them, so one may still be lower.", "The magnetic order is undecided, since the lowest states are too close to rank with confidence.", "The gap depends on the order: in r²SCAN and on the same k-points, another state, with opposed spins and no net moment, has a gap that is 0.05 eV wider."]}, "run_times": {"this_property": ["r²SCAN single point (20 atoms, 54 k-points, spin-polarised, light settings): 7 s on 16 vCPUs (AMD EPYC).", "r²SCAN single point with exchange couplings (20 atoms, 60 k-points, spin-polarised): 2.6 min on 16 vCPUs (AMD EPYC).", "UppASD, classical Heisenberg Monte Carlo temperature scan with the model's ground state and spin waves (4 spins and 284 couplings per cell, supercells of some thousands of spins): 7 s on 16 vCPUs (AMD EPYC).", "Together these used 46 vCPU-minutes."]}}